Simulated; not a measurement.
{"formula": "KMnF3", "space_group": "Imma", "property": "altermagnetism and spin splitting", "method": {"name": "r²SCAN+U (U = 1.7 eV on Mn)", "program": "dft", "known_error": "Its classing of a given order agreed with a second analysis for all 137 antiferromagnets in our tests, and r²SCAN overstated the largest splitting by 40% in the one metal that we set against photoemission (Yang et al., arXiv:2405.12575)."}, "notes": ["The splittings leave out spin–orbit coupling, and are between each band and the same band of the other spin at its k-point. A mean splitting is over a mesh of 1,009 k-points that is skewed to keep off the planes where symmetry allows no splitting. Bands are paired in order of energy, which understates a splitting where they cross.", "The remaining notes are on the crystal's structure and ground state.", "In our tests on five chlorides and bromides, the gap in r²SCAN with a U was up to 1.5 eV too narrow. We have tested no fluoride, whose gap may be several eV too narrow.", "r²SCAN+U can choose the wrong magnetic order, or give one to a crystal that really has none."], "structure": {"cell": {"a": 5.907, "b": 8.34, "c": 5.954}, "sites": [["K", "4e", 0, 0.25, 0.4973], ["Mn", "4a", 0, 0, 0], ["F", "4e", 0, 0.25, 0.9506], ["F", "8g", 0.25, 0.0259, 0.25]], "relaxed_in": "r²SCAN+U (U = 1.7 eV on Mn)", "starting_structure": "a calculated one from the Materials Project"}, "values": {"is_altermagnet": true, "largest_spin_moment_within_a_sphere_μB": 4.24, "wave_type": "d", "mean_splitting_in_the_top_1_eV_of_filled_states_eV": 0.001, "mean_splitting_in_the_bottom_1_eV_of_empty_states_eV": 0.002, "largest_splitting_in_those_filled_states_eV": 0.005, "is_clearly_below_other_sorts_of_order": true, "best_other_order_less_best_altermagnet_meV_per_magnetic_atom": 9.3}, "measured": ["Measured on KMnF3 (Pnma): ordered moment 4.8 μB (for Mn, give or take 0.2, at 10 K, by neutron diffraction, on a powder).", "Measured on KMnF3 (Pnma): ordered moment 4.8 μB (for Mn, 10 K, neutron powder diffraction)."], "ground_state": {"method": "r²SCAN+U", "program": "dft", "energy_above_hull_meV_per_atom": 0, "magnetic_order": "antiferromagnetic"}, "notes_on_the_results": {"notes": ["In the calculated order, spins are opposed in all of the Mn–Mn pairs at 4.17 Å and in all at 4.19 Å. The real crystal's pattern can be another.", "It is an altermagnet, of d-wave type. No translation or inversion takes one spin's atoms to the other's, but a twofold rotation does. So the two spins' bands are split, with a sign that changes across two surfaces through Γ. Of the orders that were searched, the best that isn't an altermagnet lies 9.3 meV per Mn higher. That compares the best order of each sort on the structure and k-points of the search's rougher runs, and so leaves out what each gains by relaxing. An order that alternates from cell to cell is no altermagnet. For each of the 4 distinct ways to double the cell, the one that is most like this order was also run, with no atom moved from this order's own relaxed structure. The lowest of those, which alternates across the (010) planes, lies 9.3 meV per Mn higher. The energy that is given for the best other order counts the lowest of the doubled cells too."]}, "run_times": {"this_property": ["r²SCAN+U single point with band energies (10 atoms, 300 k-points, bands at 504 k-points, spin-polarised): 19 s on 16 vCPUs (AMD EPYC).", "r²SCAN+U single point, 2 runs (spin-polarised): 9 s (10 atoms, 128 k-points) and 12 s (20 atoms, 64 k-points) on 4 vCPUs (AMD EPYC).", "r²SCAN+U single point, 3 runs (20 atoms, 64 k-points, spin-polarised): 9 to 16 s each on 16 vCPUs (Intel Xeon), summing to 39 s.", "Together these used 17 vCPU-minutes."]}}